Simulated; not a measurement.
{"formula": "V4SnC2As", "space_group": "P-6m2", "property": "Mössbauer parameters", "of": {"nucleus": "119Sn"}, "method": {"name": "r²SCAN", "program": "dft", "known_error": "In our tests its isomer shifts missed 27 measured ones by 0.12 mm/s on average, and its splittings were typically a quarter off, and too large for tin(II)."}, "notes": ["The parameters are for atoms at rest. Velocities are for the γ ray of 23.87 keV. The splitting has the sign of eQVzz, for the excited level's tabulated quadrupole moment Q of −132 mb (Stone, IAEA, INDC(NDS)-0833, 2021).", "The hyperfine field rests on the calculated magnetic order, leaves out its orbital and dipolar parts, and isn't given as a value. At Sb in Pd₂MnSb it was 15% too large (Phys. Rev. C 13, OSTI 7362589).", "The isomer shift is against CaSnO₃ or SnO₂, from the density at the nucleus by a straight line that is fitted to the measured shifts of 27 sites. How well it ranks similar crystals hasn't been tested.", "Spin–orbit coupling is left out, which can move the gradients at and beside Sn. In our tests it moved some heavy elements' by next to nothing, and Bi's in Bi₂Se₃ by over half.", "The gradients are those of the magnetic state, whose order, uneven filling of the orbitals or slight distortion can give a site a gradient or an asymmetry that the structure's symmetry forbids.", "The remaining notes are on the crystal's structure and ground state.", "r²SCAN puts grey tin, the reference for Sn, about 0.1 eV per atom too far below white tin, the metal (against the real difference in Mehl et al., arXiv:2010.07168). So a metal's formation energy can be about 0.1 eV too high for each Sn atom, as our fit to measured intermetallics also finds, with a wide scatter. That changes its energy above the hull only where elemental Sn is a competing phase.", "r²SCAN can give a metal moments that are too large, or that the real one lacks, and can choose the wrong order."], "caution": "The crystal's structure or ground state is in some doubt; see the notes after the results.", "structure": {"cell": {"a": 3.099, "c": 12.162}, "sites": [["V", "2g", 0, 0, 0.3541], ["V", "2h", "1/3", "2/3", 0.1858], ["Sn", "1a", 0, 0, 0], ["C", "2i", "2/3", "1/3", 0.2667], ["As", "1d", "1/3", "2/3", 0.5]], "relaxed_in": "r²SCAN", "starting_structure": "a calculated one from the Open Quantum Materials Database"}, "values": {"sites": {"Sn": {"isomer_shift_mm_per_s": 1.99, "quadrupole_splitting_mm_per_s": 2.28, "Vzz_1e21_V_per_m2": -27.5, "asymmetry": 0, "Vzz_axis": "along c", "contact_hyperfine_field_T": null}}}, "ground_state": {"method": "r²SCAN", "program": "dft", "energy_above_hull_meV_per_atom": 52, "magnetic_order": "ferromagnetic", "kind_of_order_is_decided_in_this_method": false}, "notes_on_the_results": {"notes": ["At Sn the calculation gives a contact hyperfine field of −9.7 T, counted as positive along the crystal's net spin moment.", "By Löwdin's projections, Sn's valence shell holds 1.44 s and 2.87 p electrons, of which the p orbital along the axis of Vzz holds 1.22 electrons, and the two across it 0.83 each on average. These counts move charge from anions to cations, so they compare only between sites with like neighbours, and to about 0.03 electron. In our tests such counts followed large changes of a gradient, but not always those of about 10%. In a few test crystals an s electron was worth about +3.6 mm/s of shift, and a p electron −0.4.", "The remaining notes are on the crystal's structure and ground state.", "The magnetic order is undecided, since the lowest states are too close to rank with confidence."]}, "run_times": {"this_property": ["r²SCAN single point with electric field gradients, 2 runs (8 atoms, spin-polarised): 43 s (2,646 k-points) and 61 s (4,732 k-points) on 16 vCPUs (AMD EPYC).", "r²SCAN single point (8 atoms, 1,024 k-points, spin-polarised): 79 s on 4 vCPUs (AMD EPYC).", "Together these used 33 vCPU-minutes."]}}